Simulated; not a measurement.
{"formula": "Li2Nb4O11", "space_group": "C2/m", "property": "electronic permittivity and Born charges", "method": {"name": "HSE06 perturbation theory, with the ions held, on the structure from r²SCAN+rVV10", "program": "dft", "known_error": "In our tests of HSE06 on 19 crystals without moments, the electronic permittivity was typically 2% from the measured one, and at worst 35% too low."}, "notes": ["Those differ slightly, which adds to the error of any difference between the runs, and can by itself fail a check.", "The indices and the reflectance, at normal incidence, hold well below the gap and above the vibrations, and the polarisability is by Clausius and Mossotti's relation. A single permittivity is a mean over directions, and the single index and the reflectance follow from the mean electronic permittivity. The principal indices are listed lowest first, and the birefringence is their spread.", "Tensors have x along a and y in the plane of a and b, and a Born tensor is that of the atom at its site's listed position, with a row for each direction of the field. An element's sites are numbered in the structure's order.", "The remaining notes are on the crystal's structure and ground state.", "In a wide-gap oxide of Ti, V, Nb, Ta, Mo or W, the gap in r²SCAN+rVV10 is typically 0 to 15% below the measured edge of absorption, by our tests."], "caution": "Some of these results are doubtful; see the notes after them.", "values": {"electronic_permittivity": 3.62, "refractive_index": 1.9, "principal_refractive_indices": [1.77, 1.938, 1.992], "birefringence": 0.222, "reflectance_below_the_gap": 0.097, "electronic_polarisability_Å3_per_formula_unit": 25.8, "electronic_permittivity_tensor": [[3.16, 0, 0.14], [0, 3.76, 0], [0.14, 0, 3.94]], "born_charges_e": [{"site": "Li", "mean": 1.41, "tensor": [[1.74, 0, -0.03], [0, 1.18, 0], [0.08, 0, 1.32]]}, {"site": "Nb1", "mean": 5.97, "tensor": [[4.61, 0, 0.3], [0, 6.17, 0], [1.58, 0, 7.13]]}, {"site": "Nb2", "mean": 4.81, "tensor": [[3.28, 0, 0.41], [0, 5.82, 0], [-0.76, 0, 5.33]]}, {"site": "O1", "mean": -2.77, "tensor": [[-2.34, 0, -2.04], [0, -1.3, 0], [-3.29, 0, -4.67]]}, {"site": "O2", "mean": -2.46, "tensor": [[-1.37, 0, 0.06], [0, -4.63, 0], [0.33, 0, -1.37]]}, {"site": "O3", "mean": -1.9, "tensor": [[-2.91, 0, 0.94], [0, -0.96, 0], [0.74, 0, -1.83]]}, {"site": "O4", "mean": -2.21, "tensor": [[-1.02, 0, -0.04], [0, -1.11, 0], [0.18, 0, -4.51]]}, {"site": "O5", "mean": -2.58, "tensor": [[-1.21, 0, 0.34], [0, -4.75, 0], [0.62, 0, -1.76]]}, {"site": "O6", "mean": -1.65, "tensor": [[-1.93, 0, -0.96], [0, -1.07, 0], [-1.13, 0, -1.96]]}]}, "structure": {"cell": {"a": 15.496, "b": 3.727, "c": 11.072, "beta": 133.59}, "sites": [["Li", "4i", 0.1476, 0, 0.8539], ["Nb", "4i", 0.1709, 0, 0.1832], ["Nb", "4i", 0.3867, 0, 0.6141], ["O", "2a", 0, 0, 0], ["O", "4i", 0.1585, 0, 0.3914], ["O", "4i", 0.2179, 0, 0.0765], ["O", "4i", 0.3433, 0, 0.4117], ["O", "4i", 0.3391, 0, 0.7653], ["O", "4i", 0.4564, 0, 0.2345]], "relaxed_in": "r²SCAN+rVV10", "starting_structure": "a calculated one from the Alexandria database"}, "ground_state": {"method": "r²SCAN+rVV10", "program": "dft", "energy_above_hull_meV_per_atom": 100, "magnetic_order": "none"}, "notes_on_the_results": {"notes": ["The field's k-mesh was a little too coarse. So HSE06's response is corrected by two thirds of the change that r²SCAN shows from that mesh to a converged one, since HSE06's electronic permittivity changed by about that share in our tests. Uncorrected, the mean electronic permittivity is 3.60.", "The structure's stability wasn't tested in HSE06. In r²SCAN+rVV10 a vibration at Γ is imaginary, at 160i cm⁻¹.", "The remaining notes are on the crystal's structure and ground state.", "Another structure of this formula, one from the Materials Project in space group C2/c, lies 45 meV per atom below the crystal."]}, "run_times": {"this_property": ["HSE06 single point (17 atoms, 12 k-points): 14 s on 16 vCPUs (AMD EPYC).", "HSE06 DFPT permittivity and Born charges with their ground state (17 atoms, 12 k-points): 6.3 min on 16 vCPUs (AMD EPYC).", "r²SCAN DFPT permittivity and Born charges with their ground state (17 atoms, 12 k-points): 31 s on 16 vCPUs (AMD EPYC).", "r²SCAN DFPT permittivity and Born charges with their ground state (17 atoms, 48 k-points, further k-points of its own for the field's response): 15 s on 16 vCPUs (AMD EPYC).", "Together these used 1.9 vCPU-hours."]}}